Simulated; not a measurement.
{"formula": "C14H8Cu2N6O", "space_group": "C2/c", "property": "vacancy", "of": {"defect": "Cu vacancy", "charge": 0}, "method": {"name": "r²SCAN+rVV10 supercell, relaxed in a fixed cell", "program": "dft", "known_error": "In 25 pure metals the vacancy's energy was 0.3 eV from the measured one on average and up to 1.1 eV off, and five vacancies other than O's in compounds with a gap were 0.2 to 1.1 eV too low; no alloy or metallic compound was checked, and of magnetic compounds only two oxides, whose O vacancies were 0.3 and 0.9 eV too high."}, "notes": ["It is in a supercell of 124 atoms that repeats every 9.6 Å.", "This functional tends to spread holes that may really be localised, with a distortion and a deep level, and no starting structure was made to localise a single one.", "Only the neutral defect was calculated, though in a crystal with a gap a charged one may cost less.", "The remaining notes are on the crystal's structure and ground state.", "r²SCAN+rVV10 puts Cu's and Ag's filled d levels too high, so such a compound's gap is typically 0.6 to 1.1 eV too narrow, and can close."], "caution": "Some of these results are doubtful; see the notes after them.", "structure": {"cell": {"a": 9.617, "b": 15.542, "c": 9.269, "beta": 108.59}, "sites": [["Cu", "8f", 0.2116, 0.0508, 0.1653], ["C", "8f", 0.0065, 0.2029, 0.4224], ["C", "8f", 0.0482, 0.289, 0.4387], ["C", "8f", 0.0583, 0.3527, 0.1047], ["C", "8f", 0.1155, 0.2908, 0.7831], ["C", "8f", 0.2055, 0.004, 0.4858], ["C", "8f", 0.2043, 0.3282, 0.1619], ["C", "8f", 0.2361, 0.2408, 0.1701], ["O", "4e", 0, 0.7636, 0.25], ["N", "8f", 0.0754, 0.3713, 0.7713], ["N", "8f", 0.1337, 0.1781, 0.1306], ["N", "8f", 0.2067, 0.026, 0.3654], ["H", "8f", 0.0287, 0.4203, 0.0939], ["H", "8f", 0.0862, 0.1511, 0.4526], ["H", "8f", 0.163, 0.3066, 0.4843], ["H", "8f", 0.209, 0.1244, 0.8036]], "relaxed_in": "r²SCAN+rVV10", "starting_structure": "a measured one from the Crystallography Open Database"}, "values": {"formation_energy_with_its_atom_put_in_its_element_eV": 2.35, "the_same_with_no_atom_moved_eV": 2.92, "element_as": "fcc Cu (space group Fm-3m)", "change_of_net_moment_muB": null}, "ground_state": {"method": "r²SCAN+rVV10", "program": "dft", "energy_above_hull_meV_per_atom": 292, "magnetic_order": "none"}, "notes_on_the_results": {"notes": ["Relaxing moves the nearest atoms: 1 C by 0.29 Å outwards; 2 N by between 0.08 Å inwards and 0.65 Å outwards. The distances that shorten by 0.4 Å or more, to under 3.6 Å, are 1 H–N from 2.53 to 2.10 Å, 1 C–N from 3.79 to 3.13 Å, 1 H–N from 3.03 to 2.36 Å, 2 C–C from 3.92 to 3.38 Å, 1 C–N from 3.89 to 3.25 Å, 1 C–H from 3.18 to 2.61 Å and 9 more, which may include new bonds.", "It has a net moment of 0.40 μB. This cell's electrons don't divide between the spins in whole numbers, as a lone defect's would, so its moment is unsure. Some of its spins oppose each other, with up to 0.2 μB on one atom. The crystal's gap in r²SCAN+rVV10 is 0.80 eV, and the vacancy leaves 1.0 holes in the valence band or near it. Electrons or holes crowd the band of so small a cell, and an estimate of that, 0.10 eV, has been taken off the energy.", "A learned potential (PET-OMat) gave DFT its first guess. It also pushed the atoms around this vacancy to look for other minima, and the lowest that it reached in that way led DFT to a higher form. From the undistorted crystal, DFT reached the same energy. Also relaxed: the same site from a pushed guess, 0.32 eV higher (its largest move is N's 1.90 Å, its shortest new contact is C–N at 1.34 Å and its highest filled level lies about 0.2 eV above the valence band).", "The crystal lies above a mixture that has elemental Cu, so Cu's chemical potential in it may be above the element's, which would raise the energy by as much.", "The remaining notes are on the crystal's structure and ground state.", "Its volume ends 5% smaller than in the measured structure from which it began. The calculation leaves out thermal and zero-point expansion."]}, "run_times": {"this_property": ["The learned potential PET-OMat, relaxations of a supercell with a vacancy (123 atoms, 1 defect position): 5.9 min on 16 vCPUs (Intel Xeon).", "r²SCAN+rVV10 relaxation in a fixed cell, 7 runs (9 k-points): from 62 s (123 atoms, 7 steps) to 3.4 min (123 atoms, spin-polarised, 6 steps) on 16 vCPUs, summing to 12 min.", "r²SCAN+rVV10 single point, 10 runs: from 12 s (62 atoms, 18 k-points) to 2.6 min (123 atoms, 30 k-points, spin-polarised) on 16 vCPUs, summing to 10 min.", "Together these used 7.4 vCPU-hours.", "Its runs, timed or not, include those on the perfect crystal, but not any shared ones behind its element's energy."]}}